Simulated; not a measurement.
{"formula": "AlSiP", "space_group": "P3m1", "property": "orbital make-up of the electronic states", "method": {"name": "r²SCAN, with Löwdin's projections of the states", "program": "our DFT code", "known_error": "In our tests on 61 crystals, our DFT code and VASP agreed within 0.05 eV on a centre and 1 point on a share nine times in ten, but another choice of orbitals often changes a share by 10 to 60% of itself, and typically moves a centre by 0.1 eV, or by 0.3 for an early metal's d and 0.7 for a metal's p."}, "notes": ["Our DFT code projects the states on free atoms' orbitals, made orthogonal by Löwdin's method, and our own script averages over energy, so counts and shares are approximate.", "A shell's centre is the mean energy of the middle 80% of its filled states, over all its element's atoms, and its marks are the means around their 10% and 90% points. Its count includes its share of the bonds, so a formally empty shell has one too.", "Energies are from the valence-band top, and states are counted down to −17 eV. A shell may have gaps between its marks, so its centre is a mean and needn't be a level. Weight in a distant band can pull a mark far out, and the centre too.", "The shares of the highest filled and the lowest empty state are means over any states that are degenerate with them. Those within 0.3 eV can differ, since a flatter band nearby can outweigh that state.", "The remaining notes are on the crystal's structure and ground state.", "The gap in r²SCAN is typically 20 to 30% too narrow, by our tests."], "caution": "Some of these results are doubtful; see the notes after them.", "structure": {"cell": {"a": 3.865, "c": 9.527}, "sites": [["Al", "1a", 0, 0, 0], ["Al", "1b", "1/3", "2/3", 0.3331], ["Si", "1a", 0, 0, 0.7401], ["Si", "1c", "2/3", "1/3", 0.6586], ["P", "1b", "1/3", "2/3", 0.0863], ["P", "1c", "2/3", "1/3", 0.4181]], "relaxed_in": "r²SCAN", "starting_structure": "a calculated one from the Alexandria database"}, "values": {"filled_shells": {"Al 3p": {"electrons_per_atom": 1.8, "centre_eV": null, "lower_mark_eV": null, "upper_mark_eV": -1.2}, "Si 3p": {"electrons_per_atom": 2.8, "centre_eV": -3.16, "lower_mark_eV": null, "upper_mark_eV": -0.9}, "P 3p": {"electrons_per_atom": 3.9, "centre_eV": -3.17, "lower_mark_eV": -5.8, "upper_mark_eV": -1.2}}, "shares_within_0.3_eV_of_the_valence_band_top_percent": {"Si 3p": 65, "P 3p": 25, "Al 3p": 6, "the rest": 4}, "shares_within_0.3_eV_of_the_conduction_band_bottom_percent": {"Al 3p": 35, "Si 3p": 20, "P 3p": 3, "the rest": 41}, "shares_of_the_highest_filled_state_percent": {"Si 3p": 73, "P 3p": 21, "Al 3p": 3, "the rest": 3}, "shares_of_the_lowest_empty_state_percent": {"Al 3p": 41, "Si 3p": 17, "the rest": 41}}, "ground_state": {"method": "r²SCAN", "program": "our DFT code", "energy_above_hull_meV_per_atom": 58, "magnetic_order": "none"}, "notes_on_the_results": {"notes": ["Part of Al 3p lies far down, among the s bands, which pull its lower mark down to −11.1 eV, and can pull its centre too, which comes out at −4.67 eV, so neither is given as a value.", "Part of Si 3p lies far down, among the s bands, which pull its lower mark down to −8.1 eV, so that isn't given as a value.", "The rest of the states lies in shells that aren't named, such as most elements' outer s, or in no orbital, as between the atoms. At the conduction-band bottom it is so large that the named shells are a poor description."]}, "run_times": {"this_property": ["Our DFT code, r²SCAN single point with density of states (6 atoms, 192 k-points, 1,734-point k-mesh for the density of states): 10 s on 4 vCPUs (AMD EPYC)."]}}